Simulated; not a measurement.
{"formula": "YMgInCl6", "space_group": "P-31c", "property": "orbital make-up of the electronic states", "method": {"name": "r²SCAN+rVV10, with Löwdin's projections of the states", "program": "our DFT code", "known_error": "In our tests on 61 crystals, our DFT code and VASP agreed within 0.05 eV on a centre and 1 point on a share nine times in ten, but another choice of orbitals often changes a share by 10 to 60% of itself, and typically moves a centre by 0.1 eV, or by 0.3 for an early metal's d and 0.7 for a metal's p."}, "notes": ["Our DFT code projects the states on free atoms' orbitals, made orthogonal by Löwdin's method, and our own script averages over energy, so counts and shares are approximate.", "A shell's centre is the mean energy of the middle 80% of its filled states, over all its element's atoms, and its marks are the means around their 10% and 90% points. Its count includes its share of the bonds, so a formally empty shell has one too.", "Energies are from the valence-band top, and states are counted down to −17 eV. A shell may have gaps between its marks, so its centre is a mean and needn't be a level. Weight in a distant band can pull a mark far out, and the centre too.", "The shares of the highest filled and the lowest empty state are means over any states that are degenerate with them. Those within 0.3 eV can differ, since a flatter band nearby can outweigh that state.", "The rest of the states lies in shells that aren't named, such as most elements' outer s, or in no orbital, as between the atoms. Most metals' empty p shells aren't projected on, so their neighbours' counts and shares take in part of that weight.", "The d shell of Y is wide enough to take in part of the neighbours' states, so its weight in the filled states can be too high.", "These states are calculated without spin–orbit coupling, which would split In 5p.", "The remaining notes are on the crystal's structure and ground state.", "The gap of a halide in r²SCAN+rVV10 is typically 25 to 35% too narrow, by our tests."], "structure": {"cell": {"a": 6.715, "c": 13.362}, "sites": [["Y", "2c", "1/3", "2/3", 0.25], ["Mg", "2d", "2/3", "1/3", 0.25], ["In", "2b", 0, 0, 0], ["Cl", "12i", 0.0146, 0.3818, 0.64]], "relaxed_in": "r²SCAN+rVV10", "starting_structure": "a calculated one from the Alexandria database"}, "values": {"filled_shells": {"Y 4d": {"electrons_per_atom": 1.6, "centre_eV": null, "lower_mark_eV": null, "upper_mark_eV": -2.3}, "In 5s": {"electrons_per_atom": 2.0, "centre_eV": -1.75, "lower_mark_eV": -4.7, "upper_mark_eV": -0.2}, "In 5p": {"electrons_per_atom": 0.7, "centre_eV": null, "lower_mark_eV": null, "upper_mark_eV": -2.5}, "Cl 3p": {"electrons_per_atom": 5.5, "centre_eV": -2.9, "lower_mark_eV": -4.2, "upper_mark_eV": -2.0}}, "shares_within_0.3_eV_of_the_valence_band_top_percent": {"In 5s": 56, "Cl 3p": 39, "Y 4d": 2, "the rest": 3}, "shares_within_0.3_eV_of_the_conduction_band_bottom_percent": {"Y 4d": 70, "In 5p": 15, "Cl 3p": 6, "the rest": 9}, "shares_of_the_highest_filled_state_percent": {"In 5s": 53, "Cl 3p": 45, "the rest": 2}, "shares_of_the_lowest_empty_state_percent": {"Y 4d": 64, "In 5p": 25, "Cl 3p": 3, "the rest": 7}}, "ground_state": {"method": "r²SCAN+rVV10", "program": "our DFT code", "energy_above_hull_meV_per_atom": 34, "magnetic_order": "none"}, "notes_on_the_results": {"notes": ["Part of Y 4d lies far down, among the s bands, which pull its lower mark down to −15.0 eV, and can pull its centre too, which comes out at −4.93 eV, so neither is given as a value.", "Part of In 5p lies far down, among the s bands, which pull its lower mark down to −15.1 eV, and can pull its centre too, which comes out at −5.76 eV, so neither is given as a value."]}, "run_times": {"this_property": ["Our DFT code, r²SCAN+rVV10 single point with density of states (18 atoms, 75 k-points, 500-point k-mesh for the density of states): 28 s on 16 vCPUs (AMD EPYC)."]}}